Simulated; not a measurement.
{"formula": "Hf3Fe8Sn", "space_group": "R3m", "property": "Mössbauer parameters", "of": {"nucleus": "119Sn"}, "method": {"name": "r²SCAN", "program": "dft", "known_error": "In our tests its isomer shifts missed 27 measured ones by 0.12 mm/s on average, and its splittings were typically a quarter off, and too large for tin(II)."}, "notes": ["The parameters are for atoms at rest. Velocities are for the γ ray of 23.87 keV. The splitting has the sign of eQVzz, for the excited level's tabulated quadrupole moment Q of −132 mb (Stone, IAEA, INDC(NDS)-0833, 2021).", "The hyperfine field rests on the calculated magnetic order, leaves out its orbital and dipolar parts, and isn't given as a value. At Sb in Pd₂MnSb it was 15% too large (Phys. Rev. C 13, OSTI 7362589).", "The isomer shift is against CaSnO₃ or SnO₂, from the density at the nucleus by a straight line that is fitted to the measured shifts of 27 sites. How well it ranks similar crystals hasn't been tested.", "Spin–orbit coupling is left out, which can move the gradients at and beside Hf and Sn. In our tests it moved some heavy elements' by next to nothing, and Bi's in Bi₂Se₃ by over half.", "The gradients are those of the magnetic state, whose order, uneven filling of the orbitals or slight distortion can give a site a gradient or an asymmetry that the structure's symmetry forbids.", "The remaining notes are on the crystal's structure and ground state.", "r²SCAN can give a metal moments that are too large, or that the real one lacks, and can choose the wrong order."], "values": {"sites": {"Sn": {"isomer_shift_mm_per_s": 1.38, "quadrupole_splitting_mm_per_s": 0.01, "contact_hyperfine_field_T": null}}}, "structure": {"cell": {"a": 4.968, "c": 24.328}, "sites": [["Hf", "3a", 0, 0, 0], ["Hf", "3a", 0, 0, 0.1257], ["Hf", "3a", 0, 0, 0.502], ["Fe", "3a", 0, 0, 0.3132], ["Fe", "3a", 0, 0, 0.813], ["Fe", "9b", 0.166, 0.834, 0.3971], ["Fe", "9b", 0.1676, 0.8324, 0.8956], ["Sn", "3a", 0, 0, 0.6268]], "relaxed_in": "r²SCAN", "starting_structure": "a calculated one from the Alexandria database"}, "ground_state": {"method": "r²SCAN", "program": "dft", "energy_above_hull_meV_per_atom": 0, "magnetic_order": "ferrimagnetic"}, "notes_on_the_results": {"notes": ["At Sn, a coarser mesh of k-points changes the quadrupole splitting by 0.01 mm/s.", "So its gradient, in 10²¹ V/m², isn't given as a value: Vzz = −0.160 along c (towards a neighbouring Hf) and η = 0.", "At Sn the calculation gives a contact hyperfine field of +71.4 T, counted as positive along the crystal's net spin moment.", "By Löwdin's projections, Sn's valence shell holds 1.37 s and 3.27 p electrons, of which the p orbital along the axis of Vzz holds 1.09 electrons, and the two across it 1.09 each on average. These counts move charge from anions to cations, so they compare only between sites with like neighbours, and to about 0.03 electron. In our tests an imbalance of under 0.2 electron followed the gradient poorly. In a few test crystals an s electron was worth about +3.6 mm/s of shift, and a p electron −0.4."]}, "run_times": {"this_property": ["r²SCAN single point with electric field gradients, 2 runs (12 atoms, spin-polarised): 66 s (500 k-points) and 1.9 min (1,323 k-points) on 16 vCPUs (AMD EPYC).", "r²SCAN single point (12 atoms, 512 k-points, spin-polarised): 83 s on 16 vCPUs (AMD EPYC).", "Together these used 71 vCPU-minutes."]}}